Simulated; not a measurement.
{"formula": "Ba3CrTi2O9", "space_group": "C2/m", "property": "magnetic ordering temperature, exchange couplings and magnons", "method": {"name": "r²SCAN+U (U = 1 eV on Cr and 1.4 eV on Ti) fit to collinear orders' energies, with a classical Monte Carlo", "program": "The DFT code and UppASD 6.0.2", "known_error": "On oxides and fluorides with a U it was mostly too low, and came within a quarter of the measured ordering temperature for 7 of 9 in our first test but only 1 of 11 in a second, where it gave 0.1 to 2 times the measured one, and it was far too high for a ferromagnetic iodide."}, "notes": ["The couplings are from the energies of collinear orders, with the relaxed crystal held. 15 runs were made, in cells of up to 60 atoms. The k-meshes have 24 to 45 points.", "The magnons are from linear spin-wave theory without anisotropy.", "The Curie–Weiss temperature is much rougher than an ordering temperature, and can have the wrong sign where couplings compete.", "A coupling's neighbours are the number of such pairs that an atom of its first site has, on average.", "With the same couplings, quantum spins S would have mean-field and Curie–Weiss temperatures (S + 1)/S times as large as these classical ones.", "With a U the couplings and magnons may still be too strong. Classical spins order too low, which can hide that in the temperature.", "The remaining notes are on the crystal's structure and ground state.", "r²SCAN+U can choose the wrong magnetic order, or give one to a crystal that really has none.", "With a U, an order of the d orbitals can distort a crystal far more than it really does."], "caution": "Some of these results are doubtful; see the notes after them.", "values": {"neel_temperature_K": 24, "mean_field_temperature_K": 41, "curie_weiss_temperature_K": -36, "model_keeps_the_order": true, "magnon_bandwidth_meV": 11, "fastest_magnon_speed_km_per_s": 7.1, "slowest_magnon_speed_km_per_s": 1.5, "mean_spins_with_what_they_induce_μB": {"Cr": 2.0}, "chief_couplings": [{"pair": "Cr–Cr", "distance_Å": 5.6, "neighbours": 2, "spins": "parallel", "J_meV": 0.47}, {"pair": "Cr–Cr", "distance_Å": 5.63, "neighbours": 4, "spins": "opposed", "J_meV": -2.35}, {"pair": "Cr–Cr", "distance_Å": 6.88, "neighbours": 2, "spins": "opposed", "J_meV": -0.04}, {"pair": "Cr–Cr", "distance_Å": 8.86, "neighbours": 4, "spins": "parallel", "J_meV": 0.02}, {"pair": "Cr–Cr", "distance_Å": 8.87, "neighbours": 4, "spins": "opposed", "J_meV": -0.12}, {"pair": "Cr–Cr", "distance_Å": 8.92, "neighbours": 4, "spins": "parallel", "J_meV": -0.1}]}, "structure": {"cell": {"a": 9.765, "b": 5.601, "c": 6.883, "beta": 90.5}, "sites": [["Ba", "2a", 0, 0, 0], ["Ba", "4i", 0.3336, 0, 0.6647], ["Cr", "2c", 0, 0, 0.5], ["Ti", "4i", 0.3311, 0, 0.168], ["O", "2b", 0, 0.5, 0], ["O", "4e", 0.25, 0.25, 0], ["O", "4i", 0.1705, 0, 0.3314], ["O", "8j", 0.0802, 0.2438, 0.6626]], "relaxed_in": "r²SCAN+U (U = 1 eV on Cr and 1.4 eV on Ti)", "starting_structure": "a calculated one from the Alexandria database"}, "ground_state": {"method": "r²SCAN+U", "program": "dft", "energy_above_hull_meV_per_atom": 42, "magnetic_order": "antiferromagnetic"}, "notes_on_the_results": {"notes": ["They are fitted to E = −Σ J e·e over pairs of unit vectors, so a positive J favours parallel spins. There are 6 couplings, out to 8.9 Å, which take in those of longer bonds. The fit misses the energies by 0.03 meV per spin, where those energies span 9.9 meV per spin.", "All of one atom's couplings add up to: Cr +10.6 meV. In such a sum each counts as positive where it favours this order. In the model, parallel spins lie 9.9 meV per spin above this order, with the structure held.", "In the model this order is stable against every small turn, so no spiral, canting or other order lies lower.", "In one direction its order has next to no stiffness, since its layers or chains are hardly coupled or since couplings cancel, and a lone layer or chain of such spins never quite orders. So the Monte Carlo's figure is only an estimate: the temperature at which the order spreads across the finite sample that was simulated, or across one of its layers. Whether and where the real crystal orders would depend on its anisotropy and on quantum fluctuations, which are left out.", "The remaining notes are on the crystal's structure and ground state.", "The crystal's structure is within 0.1 Å of space group P-3m1.", "The crystal's relaxation began in space group P-3m1 with 15 atoms in the primitive cell, and didn't keep that symmetry.", "In our tests on oxides of tetravalent or pentavalent Cr, so narrow a gap in r²SCAN with a U was typically a quarter of HSE06's. So it may be several times too narrow, though the only one that we could set against measurement was too wide."]}, "run_times": {"this_property": ["r²SCAN+U single point, 15 runs (spin-polarised): from 19 s (30 atoms, 45 k-points) to 93 s (60 atoms, 36 k-points) on 16 vCPUs (AMD EPYC), summing to 12 min.", "UppASD, classical Heisenberg Monte Carlo temperature scan with the model's ground state and spin waves (2 spins and 20 couplings per cell, supercells of some thousands of spins): 23 s on 16 vCPUs (AMD EPYC).", "Together these used 3.4 vCPU-hours."]}}